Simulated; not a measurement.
{"formula": "CsBC3BrF9", "space_group": "P2_13", "property": "electric field gradients and quadrupole couplings", "method": {"name": "r²SCAN", "program": "dft", "known_error": "In our tests on 74 crystals, 83 quadrupole couplings of various elements lay typically 10% from the measured ones, and within 25% four times in five, though small ones can be far off."}, "notes": ["The gradients are for atoms at rest. Vzz is the tensor's principal value of largest size. A coupling is the size of eQVzz/h, for the isotope's tabulated quadrupole moment Q (Stone, IAEA, INDC(NDS)-0833, 2021). A site's number counts its element's sites in the structure's order.", "The remaining notes are on the crystal's structure and ground state.", "The gap of a halide in r²SCAN is typically 25 to 35% too narrow, by our tests."], "structure": {"cell": {"a": 9.842}, "sites": [["Cs", "4a", 0.048, 0.048, 0.048], ["B", "4a", 0.5096, 0.5096, 0.5096], ["C", "12b", 0.0129, 0.9278, 0.6433], ["Br", "4a", 0.6297, 0.6297, 0.6297], ["F", "12b", 0.0094, 0.7361, 0.9507], ["F", "12b", 0.051, 0.3054, 0.8472], ["F", "12b", 0.0933, 0.193, 0.3599]], "relaxed_in": "r²SCAN", "starting_structure": "a measured one from the Crystallography Open Database"}, "values": {"sites": {"Cs": {"Vzz_1e21_V_per_m2": 0.95, "asymmetry": 0.0, "isotope": "133Cs", "quadrupole_coupling_size_MHz": 0.079, "highest_NQR_line_MHz": 0.017}, "B": {"Vzz_1e21_V_per_m2": 1.86, "asymmetry": 0.0, "isotope": "11B", "quadrupole_coupling_size_MHz": 1.82, "highest_NQR_line_MHz": 0.911}, "C": {"Vzz_1e21_V_per_m2": -5.51, "asymmetry": 0.01}, "Br": {"Vzz_1e21_V_per_m2": 46.0, "asymmetry": 0.0, "Vzz_axis": "along ⟨111⟩ (towards a neighbouring B)", "isotope": "79Br", "quadrupole_coupling_size_MHz": 343, "highest_NQR_line_MHz": 172}, "F1": {"Vzz_1e21_V_per_m2": 26.6, "asymmetry": 0.04}, "F2": {"Vzz_1e21_V_per_m2": 26.6, "asymmetry": 0.06}, "F3": {"Vzz_1e21_V_per_m2": 26.7, "asymmetry": 0.03}}}, "ground_state": {"method": "r²SCAN", "program": "dft", "energy_above_hull_meV_per_atom": 368, "magnetic_order": "none"}, "notes_on_the_results": {"notes": ["Among the atoms of Br, Vzz lies along 4 different directions.", "By Löwdin's projections, Br's p orbital along the axis of Vzz holds 1.42 electrons, and the two across it 1.88 each on average. These counts move charge from anions to cations, so they compare only between sites with like neighbours, and to about 0.03 electron. In our tests such counts followed large changes of a gradient, but not always those of about 10%."]}, "run_times": {"this_property": ["r²SCAN single point with electric field gradients (60 atoms, 54 k-points): 18 s on 16 vCPUs (AMD EPYC).", "r²SCAN single point (60 atoms, 54 k-points): 31 s on 16 vCPUs (AMD EPYC).", "Together these used 13 vCPU-minutes."]}}